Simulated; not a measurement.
{"material": "amorphous SiO₂/largely crystalline HfO₂ with an oxide layer of 75% Ce and 25% Sr", "family": "dipole layers between amorphous silica and largely crystalline hafnia", "design": {"dopant": "Sr", "codopant": "Ce", "share": 75}, "added_cations_1e14_per_cm2": {"Ce": 5.44, "Sr": 1.81}, "method": "Learned potentials made this structure. NEP89 quenched the two films, and PET-MAD relaxed them, and then, with every mass set to 25 u, melted the middle of the stack at 5000 K, held it at 3200 K for 4.5 ps, cooled it to 1400 K in 9 ps and then to 100 K, and relaxed it. r²SCAN at 500 eV (PAW, Γ point, dipole correction) then relaxed it for up to 12 steps, towards 0.12 eV/Å. Atoms tagged 0 stayed where the potentials put them, and those tagged 2 moved as one body. The undoped stacks' and crystalline oxides' values were calculated beforehand in the DFT code, with the same PAW files. A threshold shift is the vacuum step of a blank, which is the same stack with a layer of HfO₂, less this stack's.", "check_against_measurements": "This method missed its check: for six elements, differences between mean shifts were 0.32 V off, where 0.25 was allowed and predicting no change gives 0.44. That supports a large change's direction, and not its size. The other quantities are unchecked. No measured shift was compared for Ce. Measured with Sr alone, in other stacks: the most negative of five caps of unknown dose (Kirsch et al., Applied Physics Letters, 2008), whose shifts were 0.25 to 0.6 V in size (Sivasubramani et al., VLSI Symposium 2007).", "limits": "There is no silicon channel, gate metal or fixed charge, and the layer was put at the interface by hand. The potentials have no explicit long-range electrostatics. PET-MAD's energies favour large dipoles more than r²SCAN's do, so it probably exaggerates differences between layers. The slab's free faces can set its gap. The melt's height is fixed by an assumed volume for each oxide, which the added thickness mostly repeats.", "note": "This is one small glass. Its step scatters from glass to glass by 0.6 to 1.2 V, depending on the layer, so only the mean of many is a prediction. A state's shares are as the DFT code divides it among the atoms, and another division would give other shares.", "zero_of_the_shifts": "The blank only adds HfO₂ to HfO₂, which should shift nothing, yet its vacuum step lies 0.26 ± 0.05 V from that of the stack with no layer, for an unknown cause. So the zero of these shifts is unsure by about that much, and those from the blank were mostly more negative than the measured ones.", "threshold_shift_of_all_cells_V": {"mean": -0.599, "standard_error": 0.063, "cells": 122, "mean_from_the_stack_with_no_layer": -0.347}, "r2SCAN": {"vacuum_step_hafnia_less_silica_eV": -1.779, "slab_gap_eV": 1.668, "highest_filled_state_shares": {"O": 0.95, "Si": 0.0, "Hf": 0.05, "Ce": 0.0, "Sr": 0.0}, "lowest_empty_state_shares": {"O": 0.04, "Si": 0.0, "Hf": 0.0, "Ce": 0.95, "Sr": 0.0}, "threshold_shift_V": 0.135, "largest_force_left_eV_per_angstrom": 0.474, "dopants": {"Ce": {"effective_coordination_number": 4.97, "oxygen_bond_angstrom": 2.226, "share_of_its_oxygens_on_Si": 0.57, "share_of_its_oxygens_on_Hf": 0.39}, "Sr": {"effective_coordination_number": 5.48, "oxygen_bond_angstrom": 2.621, "share_of_its_oxygens_on_Si": 0.85, "share_of_its_oxygens_on_Hf": 0.31}}, "Si_O_Si_bridges": 36, "oxygens_on_one_Si": 24, "O_O_bonds": 0}, "structure_from_the_learned_potentials": {"cell_angstrom": [10.5, 10.5, 29.0], "elements": "O Si Si O O Si Si O O Si O O Si O O O O O Si O O O O O O O O O Si O O Si O O O Si Si O O O Si O O O Si O O Si O O Si Si Si O Si O O O O Si O O Si Si Si O Si Si O O O O O O Hf O Hf Hf O O O O Hf Hf O Hf O O O O O O Hf Hf O O Hf Hf O O Hf O O Hf Hf O O O O Hf Hf O O Hf O O Hf O O O O O Hf O O Hf O Hf O Hf O O O O Hf O O O Hf O O O O Hf O Ce Sr O O O O O Ce O Ce O O O Ce O Ce O O Ce Sr O", "tags": "0111010000010110100011110101010100000000111101111010001110010101110110011122112221212211122212112211221222211112112111221212121112222212112211211111111111111111111111", "positions_angstrom": [[0.079, 10.281, 7.539], [6.809, 2.88, 14.98], [4.206, 4.944, 11.08], [0.742, 3.444, 9.648], [1.404, 2.57, 7.335], [7.03, 3.024, 8.976], [5.028, 10.358, 6.903], [2.867, 2.865, 5.225], [10.083, 4.404, 7.559], [9.795, 4.608, 5.947], [2.537, 8.238, 8.307], [3.872, 3.372, 11.28], [1.362, 2.436, 5.714], [1.656, 8.603, 16.367], [4.344, 0.771, 10.681], [9.0, 10.304, 5.38], [6.582, 9.73, 10.781], [5.268, 10.115, 8.482], [1.043, 3.939, 8.135], [8.203, 4.44, 5.596], [7.766, 7.185, 10.636], [6.622, 8.238, 13.615], [9.834, 2.392, 17.738], [0.741, 9.076, 9.956], [4.459, 1.349, 6.6], [7.468, 1.841, 18.458], [0.972, 0.906, 5.323], [1.209, 7.678, 12.408], [0.024, 10.211, 5.901], [8.966, 9.298, 11.834], [4.045, 9.175, 6.37], [3.64, 1.805, 11.74], [6.815, 3.069, 7.379], [0.403, 8.743, 5.38], [2.076, 5.134, 7.74], [9.358, 0.05, 8.591], [3.682, 5.298, 7.962], [0.218, 3.483, 5.187], [10.279, 6.094, 5.497], [7.656, 1.917, 5.26], [7.531, 7.104, 14.32], [8.654, 7.719, 15.332], [8.618, 3.251, 9.16], [8.498, 0.8, 15.897], [0.621, 7.326, 6.12], [4.018, 5.366, 9.529], [10.127, 1.015, 12.99], [5.676, 0.289, 9.901], [8.602, 9.267, 9.191], [2.228, 7.192, 5.91], [1.64, 10.048, 15.637], [4.264, 2.882, 6.071], [7.805, 0.562, 6.125], [8.265, 0.832, 7.67], [9.841, 1.595, 16.262], [6.561, 1.62, 9.636], [6.434, 4.214, 9.889], [6.435, 10.212, 6.121], [4.238, 3.925, 7.328], [1.442, 6.277, 11.639], [4.31, 6.599, 7.208], [1.153, 6.504, 10.036], [3.308, 7.849, 6.918], [9.824, 2.7, 10.048], [1.119, 7.818, 9.019], [9.885, 1.074, 9.787], [7.058, 3.302, 5.808], [7.991, 8.793, 10.64], [3.059, 5.903, 11.833], [5.545, 3.432, 5.191], [0.199, 7.421, 7.705], [8.231, 6.047, 13.316], [2.038, 1.514, 11.864], [4.475, 7.152, 20.217], [4.111, 3.748, 22.288], [0.229, 3.751, 23.762], [5.313, 8.876, 19.548], [4.009, 2.077, 15.042], [5.526, 5.503, 21.805], [2.996, 5.498, 22.0], [2.671, 0.247, 23.81], [1.402, 5.714, 16.423], [6.774, 1.997, 23.388], [6.959, 0.354, 17.197], [8.248, 5.498, 22.0], [6.775, 8.997, 23.388], [2.268, 2.912, 14.565], [0.557, 0.531, 16.347], [5.481, 5.539, 11.926], [7.92, 7.246, 23.812], [5.48, 3.751, 23.76], [5.524, 2.001, 21.802], [5.022, 5.135, 16.299], [1.526, 8.996, 23.389], [6.813, 10.356, 19.778], [9.44, 3.727, 20.106], [1.525, 5.497, 23.39], [4.112, 7.248, 22.289], [9.471, 7.373, 20.182], [8.556, 9.338, 17.799], [1.525, 1.997, 23.388], [0.229, 0.251, 23.761], [3.752, 3.443, 16.655], [9.362, 3.748, 22.288], [9.361, 7.25, 22.288], [0.229, 7.252, 23.764], [0.274, 2.002, 21.804], [3.843, 6.568, 15.553], [3.845, 8.968, 12.858], [8.567, 9.193, 19.753], [5.22, 5.292, 19.649], [2.998, 8.997, 22.0], [9.185, 5.552, 18.069], [0.202, 2.122, 19.643], [7.921, 0.247, 23.81], [6.746, 3.811, 19.772], [8.053, 3.834, 18.233], [1.814, 1.369, 18.778], [2.67, 7.245, 23.812], [2.997, 2.0, 21.999], [1.179, 3.981, 18.973], [8.247, 8.999, 22.0], [3.339, 0.339, 18.201], [2.671, 3.747, 23.813], [3.07, 0.374, 16.037], [9.361, 0.249, 22.287], [5.995, 9.085, 17.429], [5.844, 1.918, 19.744], [5.071, 1.284, 17.923], [4.11, 0.249, 22.287], [5.479, 0.252, 23.761], [0.276, 5.502, 21.805], [8.247, 1.999, 21.998], [5.478, 7.251, 23.763], [2.62, 7.144, 17.449], [0.276, 9.001, 21.804], [5.371, 3.719, 14.765], [4.368, 1.574, 13.165], [6.776, 5.497, 23.389], [5.526, 9.001, 21.805], [4.311, 3.588, 20.131], [10.27, 2.866, 15.344], [7.921, 3.747, 23.812], [0.057, 5.665, 19.602], [6.094, 1.384, 15.456], [1.579, 3.722, 16.833], [7.668, 0.312, 13.318], [1.311, 9.74, 14.118], [4.273, 0.267, 20.104], [7.002, 7.716, 19.42], [0.672, 5.133, 12.493], [6.521, 6.351, 15.404], [7.683, 5.16, 11.429], [3.527, 8.869, 18.352], [0.732, 9.92, 11.959], [1.451, 6.835, 18.96], [9.428, 3.226, 11.511], [3.963, 5.696, 18.033], [0.487, 2.902, 13.156], [7.641, 2.754, 13.655], [7.643, 7.32, 17.338], [7.422, 3.572, 16.32], [6.423, 5.394, 17.892], [4.508, 7.372, 13.409], [0.395, 7.082, 14.603], [9.616, 0.387, 20.135]]}, "structure_after_r2SCAN": {"cell_angstrom": [10.5, 10.5, 29.0], "elements": "O Si Si O O Si Si O O Si O O Si O O O O O Si O O O O O O O O O Si O O Si O O O Si Si O O O Si O O O Si O O Si O O Si Si Si O Si O O O O Si O O Si Si Si O Si Si O O O O O O Hf O Hf Hf O O O O Hf Hf O Hf O O O O O O Hf Hf O O Hf Hf O O Hf O O Hf Hf O O O O Hf Hf O O Hf O O Hf O O O O O Hf O O Hf O Hf O Hf O O O O Hf O O O Hf O O O O Hf O Ce Sr O O O O O Ce O Ce O O O Ce O Ce O O Ce Sr O", "tags": "0111010000010110100011110101010100000000111101111010001110010101110110011122112221212211122212112211221222211112112111221212121112222212112211211111111111111111111111", "positions_angstrom": [[0.079, 10.281, 7.539], [6.548, 3.363, 14.723], [4.072, 4.998, 11.093], [0.726, 3.459, 9.662], [1.404, 2.57, 7.335], [7.075, 3.05, 8.957], [5.028, 10.358, 6.903], [2.867, 2.865, 5.225], [10.083, 4.404, 7.559], [9.795, 4.608, 5.947], [2.537, 8.238, 8.307], [3.876, 3.409, 11.241], [1.362, 2.436, 5.714], [1.118, 9.14, 16.439], [4.387, 0.862, 10.686], [9.0, 10.304, 5.38], [6.612, 9.835, 10.78], [5.268, 10.115, 8.482], [1.043, 3.939, 8.135], [8.203, 4.44, 5.596], [7.692, 7.246, 10.697], [5.942, 8.446, 13.246], [9.526, 2.812, 17.421], [0.712, 9.1, 9.912], [4.459, 1.349, 6.6], [7.082, 2.319, 18.126], [0.972, 0.906, 5.323], [1.259, 7.687, 12.444], [0.024, 10.211, 5.901], [8.957, 9.339, 11.874], [4.045, 9.175, 6.37], [3.606, 1.862, 11.704], [6.815, 3.069, 7.379], [0.403, 8.743, 5.38], [2.076, 5.134, 7.74], [9.358, 0.05, 8.591], [3.682, 5.298, 7.962], [0.218, 3.483, 5.187], [10.279, 6.094, 5.497], [7.656, 1.917, 5.26], [6.983, 7.557, 14.079], [8.034, 8.418, 15.006], [8.668, 3.131, 8.996], [8.237, 1.208, 15.608], [0.621, 7.326, 6.12], [3.981, 5.413, 9.536], [10.15, 1.141, 12.952], [5.682, 0.341, 9.875], [8.61, 9.273, 9.216], [2.228, 7.192, 5.91], [1.349, 10.412, 15.473], [4.264, 2.882, 6.071], [7.805, 0.562, 6.125], [8.265, 0.832, 7.67], [9.538, 2.076, 15.925], [6.562, 1.675, 9.634], [6.564, 4.279, 9.87], [6.435, 10.212, 6.121], [4.238, 3.925, 7.328], [1.243, 6.304, 11.597], [4.31, 6.599, 7.208], [1.071, 6.548, 10.003], [3.308, 7.849, 6.918], [9.802, 2.681, 9.991], [1.106, 7.847, 8.988], [9.919, 1.045, 9.803], [7.058, 3.302, 5.808], [7.979, 8.835, 10.67], [2.795, 5.761, 11.84], [5.545, 3.432, 5.191], [0.199, 7.421, 7.705], [7.911, 6.435, 13.354], [1.993, 1.612, 11.706], [4.136, 7.581, 19.944], [3.755, 4.188, 21.995], [-0.127, 4.191, 23.47], [4.985, 9.283, 19.273], [3.819, 2.404, 15.043], [5.17, 5.943, 21.512], [2.641, 5.938, 21.707], [2.315, 0.687, 23.518], [1.025, 6.166, 16.139], [6.418, 2.437, 23.096], [6.698, 0.75, 16.952], [7.892, 5.938, 21.707], [6.419, 9.436, 23.096], [2.09, 3.22, 14.432], [0.31, 1.079, 15.884], [5.29, 5.692, 11.898], [7.564, 7.686, 23.519], [5.124, 4.191, 23.467], [5.168, 2.441, 21.51], [4.589, 5.646, 16.022], [1.17, 9.435, 23.097], [6.48, 10.792, 19.399], [9.062, 4.169, 19.796], [1.169, 5.937, 23.098], [3.756, 7.688, 21.996], [9.119, 7.797, 19.889], [8.254, 9.777, 17.529], [1.169, 2.437, 23.095], [-0.126, 0.691, 23.469], [3.392, 3.917, 16.495], [9.006, 4.188, 21.995], [9.006, 7.689, 21.996], [-0.127, 7.692, 23.472], [-0.081, 2.442, 21.512], [3.428, 7.074, 15.208], [3.242, 9.365, 11.979], [8.241, 9.62, 19.474], [4.878, 5.724, 19.355], [2.642, 9.437, 21.707], [8.835, 6.015, 17.762], [-0.178, 2.546, 19.355], [7.565, 0.686, 23.518], [6.394, 4.245, 19.51], [7.694, 4.298, 17.939], [1.412, 1.763, 18.496], [2.314, 7.685, 23.52], [2.641, 2.44, 21.706], [0.808, 4.398, 18.692], [7.891, 9.438, 21.707], [2.964, 0.722, 18.007], [2.315, 4.187, 23.521], [2.787, 0.702, 15.871], [9.005, 0.689, 21.994], [5.697, 9.465, 17.128], [5.463, 2.39, 19.43], [4.669, 1.695, 17.589], [3.754, 0.688, 21.994], [5.123, 0.692, 23.468], [-0.08, 5.942, 21.513], [7.891, 2.439, 21.706], [5.123, 7.691, 23.471], [2.197, 7.604, 17.215], [-0.08, 9.441, 21.511], [5.074, 4.14, 14.638], [4.156, 1.693, 13.213], [6.42, 5.937, 23.097], [5.17, 9.441, 21.512], [3.951, 4.026, 19.815], [9.98, 3.34, 14.999], [7.565, 4.187, 23.52], [-0.322, 6.09, 19.329], [5.913, 1.867, 15.253], [1.226, 4.159, 16.572], [7.709, 0.724, 13.039], [1.335, 9.789, 14.003], [3.94, 0.709, 19.829], [6.659, 8.118, 19.154], [0.208, 5.323, 12.349], [6.137, 6.793, 15.264], [7.477, 5.228, 11.581], [3.235, 9.262, 18.097], [0.801, 10.061, 11.831], [1.125, 7.223, 18.757], [9.29, 3.153, 11.432], [3.631, 6.23, 17.746], [0.478, 3.065, 12.944], [7.231, 3.298, 13.282], [7.284, 7.758, 17.064], [7.348, 4.019, 15.958], [6.065, 5.737, 17.587], [3.74, 7.887, 13.046], [-0.255, 7.365, 14.312], [9.246, 0.827, 19.848]]}, "run_times": ["melt and quench of 2 cells with the learned potential PET-MAD, 64 runs (166 atoms): 2,033 to 5,588 s each on 4 vCPUs (AMD EPYC, Intel Xeon).", "r²SCAN relaxation, 128 runs (166 atoms): 487 to 14,001 s each on 16 vCPUs (AMD EPYC, Intel Xeon).", "HSE06 single point, 4 runs (166 atoms): 531 to 1,068 s each on 16 vCPUs (AMD EPYC, Intel Xeon)."]}